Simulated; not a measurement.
{"material": "Ag on β-Ga₂O₃(010)", "family": "contacts to zinc oxide and gallium oxide", "design": {"semiconductor": "beta-Ga2O3", "face": "(010)", "contact": "Ag"}, "name": "Ag on β-Ga₂O₃(010)", "semiconductor": "beta-Ga2O3", "semiconductor_face": "(010)", "contact": "Ag", "contact_structure": "fcc", "contact_space_group": "Fm-3m", "spin": "none, so any magnetic order is left out", "terminating_element": null, "segregated_element": null, "method": "Periodic cells of alternating semiconductor and contact, each with two interfaces and its own orientation of the contact, which takes the strain. The learned potential PET-MAD chose each cell's endings and arrangement. The DFT code then relaxed all but the semiconductor's middle in r²SCAN (PAW, 480 eV). A barrier joins r²SCAN's Fermi level to the bulk's HSE06 band edges through the electrostatic potential in that middle. It and the interface energy are means of the cell's two interfaces. The interface energy is against the bulk semiconductor and the strained contact, whose strain energy is the learned potential's, at the chemical potentials given, which are in the middle of any range that is left free, and against the pure element for any added atoms. That with no reservoir has each cell at the potentials that favour it least, of those that the two crystals allow. A relaxation has settled once its forces are under 0.12 eV/Å and the next step promises under 0.03 eV, or once they are under 0.35 eV/Å and two steps have gained under 0.03 eV.", "check_against_measurements": {"summary": "This method failed its comparison with measurements on such contacts. Against published electron barriers of 28 contacts on ZnO and β-Ga₂O₃, it was 0.57 eV off (root mean square), and 0.28 eV too low on average. The difference between two contacts was 0.75 eV off, which is worse than the 0.25 eV of predicting none, as it makes barriers vary with the metal far more than measured ones do. Compounds and interface energies are unchecked. That comparison came before the search was made to favour stoichiometric faces, and a rerun of most of its cases was still worse than predicting none. The calculated gaps of ZnO and β-Ga₂O₃ are only 2.50 and 4.19 eV, against a measured 3.35 (as quoted in Allen's thesis, University of Canterbury, 2008) and 4.88 (as quoted by Mock et al., Physical Review B 96, 245205, 2017), so hole barriers are probably too low. So these values are this method's, and aren't known to be a real contact's.", "properties": {}}, "notes": ["every interface is clean and at 0 K; the search lets the outer 3 to 4 Å of each crystal mix, which for a reactive metal can take up most or all of the contact, as that may be only 11 Å thick", "the search is short and can miss the lowest arrangement, and the barriers have no image lowering or band bending", "the k-mesh is shifted to leave out the zone's centre, so states at a band's very edge aren't sampled; a negative barrier means that the Fermi level lies in the band, and its size is rough", "in choosing the cells, any more or less O than a stoichiometric face has was priced at whichever end of the semiconductor's range of chemical potentials favours it least"], "caution": "Some of these results are doubtful; see the notes after them.", "electron_barrier_eV": 1.39, "hole_barrier_eV": 2.8, "hse06_band_gap_eV": 4.19, "interface_energy_J_per_m2": 1.87, "interface_energy_with_no_reservoir_J_per_m2": 1.87, "values_are": "means over the cells", "cells_without_a_result": 0, "barrier_standard_error_eV": 0.19, "barrier_standard_error_is": "from the 0.27 eV by which such a contact's cells usually scatter", "chemical_potentials_against_the_elements_eV": {"Ga": -2.61, "O": -1.74, "Ag": 0.0}, "cells": [{"contact_face": "(100)", "contact_strains_percent": [2.5, 0.0], "area_angstrom2": 69.1, "formula": "Ag56Ga68O102", "electron_barrier_eV": 1.44, "hole_barrier_eV": 2.74, "interface_energy_J_per_m2": 1.79, "k_mesh": [6, 2, 1], "largest_force_eV_per_angstrom": 0.024, "relaxation_settled": true, "thickest_mixed_layer_angstrom": 0.0, "contact_atoms": 56, "contact_atoms_over_3.6_angstrom_from_the_semiconductors": 40, "structure_from_the_learned_potential": {"lattice_angstrom": [[5.808, 0.0, 0.0], [2.884, 11.902, 0.0], [-0.025, 2.972, 40.882]], "species": ["Ag", "Ag", "Ag", "Ag", "Ag", "Ag", "Ag", "Ag", "Ag", "Ag", "Ag", "Ag", "Ag", "Ag", "Ag", "Ag", "Ga", "Ga", "O", "O", "O", "O", "O", "O", "Ga", "Ga", "O", "O", "Ga", "Ga", "Ga", "Ga", "O", "O", "O", "O", "Ga", "Ga", "O", "O", "O", "O", "O", "O", "Ga", "Ga", "O", "O", "Ga", "Ga", "Ga", "Ga", "O", "O", "O", "O", "Ga", "Ga", "Ga", "Ga", "O", "O", "O", "O", "O", "O", "Ga", "Ga", "Ga", "Ga", "O", "O", "O", "O", "O", "O", "Ga", "Ga", "Ga", "Ga", "O", "O", "O", "O", "O", "O", "Ga", "Ga", "Ga", "Ga", "O", "O", "O", "O", "O", "O", "Ga", "Ga", "Ga", "Ga", "O", "O", "O", "O", "O", "O", "Ga", "Ga", "Ga", "Ga", "O", "O", "O", "O", "O", "O", "Ga", "Ga", "Ga", "Ga", "O", "O", "O", "O", "O", "O", "Ga", "Ga", "Ga", "Ga", "O", "O", "O", "O", "O", "O", "Ga", "Ga", "Ga", "Ga", "O", "O", "O", "O", "O", "O", "O", "O", "O", "O", "Ga", "Ga", "Ga", "Ga", "O", "O", "Ga", "Ga", "O", "O", "O", "O", "O", "O", "Ga", "Ga", "O", "O", "O", "O", "Ga", "Ga", "Ga", "Ga", "O", "O", "Ga", "Ga", "O", "O", "O", "O", "O", "O", "Ga", "Ga", "Ag", "Ag", "Ag", "Ag", "Ag", "Ag", "Ag", "Ag", "Ag", "Ag", "Ag", "Ag", "Ag", "Ag", "Ag", "Ag", "Ag", "Ag", "Ag", "Ag", "Ag", "Ag", "Ag", "Ag", "Ag", "Ag", "Ag", "Ag", "Ag", "Ag", "Ag", "Ag", "Ag", "Ag", "Ag", "Ag", "Ag", "Ag", "Ag", "Ag"], "cartesian_positions_angstrom": [[1.444, 1.494, -16.397], [7.272, 10.421, -16.398], [1.453, 4.456, -16.402], [7.282, 7.453, -16.4], [4.344, 7.456, -16.391], [4.39, 4.45, -16.386], [4.326, 10.426, -16.366], [4.388, 1.488, -16.365], [5.808, 8.889, -14.481], [2.905, 3.021, -14.477], [2.93, 5.98, -14.443], [5.839, 5.932, -14.443], [2.912, 0.001, -14.385], [0.009, 0.007, -14.343], [2.859, 8.875, -14.297], [5.854, 3.036, -14.293], [4.473, 10.861, -12.324], [4.217, 1.036, -12.321], [5.783, 1.999, -12.24], [2.91, 9.894, -12.236], [5.913, 9.624, -12.191], [2.876, 5.874, -12.19], [5.801, 6.031, -12.19], [2.778, 2.276, -12.183], [2.948, 4.093, -11.807], [5.737, 7.811, -11.806], [4.279, 0.015, -10.764], [4.415, 11.883, -10.766], [7.478, 10.01, -10.772], [1.215, 1.888, -10.776], [2.899, 6.921, -10.674], [5.79, 4.979, -10.677], [7.208, 8.014, -10.609], [1.479, 3.885, -10.61], [4.246, 4.015, -10.492], [4.442, 7.889, -10.49], [4.317, 1.044, -9.198], [4.375, 10.856, -9.199], [2.757, 2.067, -9.16], [5.934, 9.834, -9.16], [5.947, 1.89, -9.181], [2.744, 10.009, -9.178], [2.833, 5.95, -9.102], [5.86, 5.95, -9.104], [2.997, 4.02, -8.98], [5.694, 7.881, -8.98], [4.297, 0.06, -7.639], [4.398, 11.841, -7.641], [7.348, 10.048, -7.63], [1.343, 1.853, -7.632], [2.877, 7.02, -7.594], [5.815, 4.881, -7.596], [7.122, 8.038, -7.597], [1.569, 3.863, -7.599], [4.222, 3.976, -7.537], [4.469, 7.927, -7.538], [4.343, 10.831, -6.091], [4.348, 1.072, -6.09], [2.98, 4.05, -6.037], [5.711, 7.851, -6.037], [2.726, 9.961, -6.099], [5.966, 1.941, -6.1], [5.927, 9.843, -6.092], [2.764, 2.058, -6.09], [2.838, 5.987, -6.079], [5.858, 5.914, -6.08], [5.802, 4.873, -4.557], [2.89, 7.029, -4.557], [7.328, 10.013, -4.557], [1.364, 1.888, -4.557], [4.192, 3.996, -4.557], [4.5, 7.906, -4.557], [1.58, 3.888, -4.557], [7.111, 8.013, -4.557], [4.309, 0.045, -4.557], [4.382, 11.857, -4.557], [4.339, 10.824, -3.038], [4.352, 1.078, -3.038], [2.982, 4.062, -3.038], [5.709, 7.839, -3.038], [2.729, 9.947, -3.038], [5.962, 1.955, -3.038], [5.926, 9.839, -3.038], [2.766, 2.062, -3.038], [2.847, 5.996, -3.038], [5.844, 5.906, -3.038], [5.802, 4.873, -1.519], [2.89, 7.029, -1.519], [7.328, 10.013, -1.519], [1.364, 1.888, -1.519], [4.192, 3.996, -1.519], [4.5, 7.906, -1.519], [1.58, 3.888, -1.519], [7.111, 8.013, -1.519], [4.309, 0.045, -1.519], [4.382, 11.857, -1.519], [4.339, 10.824, 0.0], [4.352, 1.078, 0.0], [2.982, 4.062, 0.0], [5.709, 7.839, 0.0], [2.729, 9.947, 0.0], [5.962, 1.955, 0.0], [5.926, 9.839, 0.0], [2.766, 2.062, 0.0], [2.847, 5.996, 0.0], [5.844, 5.906, 0.0], [5.802, 4.873, 1.519], [2.89, 7.029, 1.519], [7.328, 10.013, 1.519], [1.364, 1.888, 1.519], [4.192, 3.996, 1.519], [4.5, 7.906, 1.519], [1.58, 3.888, 1.519], [7.111, 8.013, 1.519], [4.309, 0.045, 1.519], [4.382, 11.857, 1.519], [4.339, 10.824, 3.038], [4.352, 1.078, 3.038], [2.982, 4.062, 3.038], [5.709, 7.839, 3.038], [2.729, 9.947, 3.038], [5.962, 1.955, 3.038], [5.926, 9.839, 3.038], [2.766, 2.062, 3.038], [2.847, 5.996, 3.038], [5.844, 5.906, 3.038], [5.802, 4.873, 4.557], [2.89, 7.029, 4.557], [7.328, 10.013, 4.557], [1.364, 1.888, 4.557], [4.192, 3.996, 4.557], [4.5, 7.906, 4.557], [1.58, 3.888, 4.557], [7.111, 8.013, 4.557], [4.309, 0.045, 4.557], [4.382, 11.857, 4.557], [4.343, 10.831, 6.091], [4.348, 1.071, 6.091], [2.98, 4.05, 6.037], [5.711, 7.852, 6.037], [2.725, 9.963, 6.1], [5.965, 1.942, 6.099], [5.927, 9.844, 6.091], [2.764, 2.059, 6.092], [2.838, 5.988, 6.08], [5.858, 5.915, 6.079], [4.469, 7.926, 7.537], [4.222, 3.976, 7.537], [7.122, 8.038, 7.6], [1.569, 3.863, 7.597], [5.815, 4.882, 7.594], [2.876, 7.019, 7.596], [1.343, 1.854, 7.63], [7.347, 10.048, 7.632], [4.298, 0.061, 7.64], [4.398, 11.842, 7.64], [5.694, 7.882, 8.98], [2.997, 4.021, 8.981], [5.861, 5.952, 9.101], [2.833, 5.951, 9.105], [5.948, 1.892, 9.179], [2.744, 10.012, 9.179], [5.934, 9.835, 9.162], [2.758, 2.068, 9.161], [4.375, 10.858, 9.199], [4.318, 1.046, 9.199], [4.444, 7.887, 10.49], [4.246, 4.017, 10.491], [7.21, 8.017, 10.61], [1.481, 3.889, 10.61], [5.79, 4.983, 10.674], [2.9, 6.924, 10.677], [7.476, 10.013, 10.774], [1.217, 1.892, 10.773], [4.28, 0.019, 10.766], [4.414, 11.886, 10.765], [5.74, 7.814, 11.808], [2.95, 4.093, 11.808], [2.78, 2.277, 12.182], [5.815, 6.033, 12.189], [2.889, 5.873, 12.192], [5.912, 9.627, 12.189], [2.91, 9.896, 12.235], [5.782, 2.006, 12.236], [4.22, 1.04, 12.323], [4.471, 10.865, 12.324], [5.841, 3.033, 14.291], [2.845, 8.882, 14.296], [5.806, 0.002, 14.34], [2.9, 0.006, 14.383], [5.794, 5.932, 14.438], [2.887, 5.989, 14.44], [2.892, 3.023, 14.473], [5.794, 8.892, 14.478], [4.374, 1.486, 16.36], [4.312, 10.423, 16.367], [4.365, 4.456, 16.384], [4.32, 7.46, 16.389], [1.427, 4.46, 16.396], [7.256, 7.456, 16.401], [1.429, 1.49, 16.393], [7.256, 10.419, 16.398], [5.798, 2.974, 18.426], [2.902, 2.969, 18.404], [2.894, 5.948, 18.411], [2.888, 8.935, 18.437], [5.805, 0.003, 18.425], [5.794, 5.962, 18.415], [5.786, 8.94, 18.418], [2.902, 0.003, 18.397], [1.446, 4.461, 20.43], [4.342, 4.459, 20.43], [4.342, 7.441, 20.439], [4.341, 10.423, 20.448], [1.452, 1.493, 20.437], [7.246, 7.441, 20.439], [7.236, 10.421, 20.449], [4.344, 1.49, 20.442], [2.897, 5.942, 22.463], [5.794, 5.947, 22.443], [5.792, 8.932, 22.468], [2.896, 0.013, 22.473], [2.894, 2.98, 22.483], [2.892, 8.918, 22.466], [5.808, 0.007, 22.449], [5.798, 2.98, 22.454]]}, "structure_relaxed_in_r2scan": {"lattice_angstrom": [[5.808, 0.0, 0.0], [2.884, 11.902, 0.0], [-0.013, 2.955, 40.822]], "species": ["Ag", "Ag", "Ag", "Ag", "Ag", "Ag", "Ag", "Ag", "Ag", "Ag", "Ag", "Ag", "Ag", "Ag", "Ag", "Ag", "Ga", "Ga", "O", "O", "O", "O", "O", "O", "Ga", "Ga", "O", "O", "Ga", "Ga", "Ga", "Ga", "O", "O", "O", "O", "Ga", "Ga", "O", "O", "O", "O", "O", "O", "Ga", "Ga", "O", "O", "Ga", "Ga", "Ga", "Ga", "O", "O", "O", "O", "Ga", "Ga", "Ga", "Ga", "O", "O", "O", "O", "O", "O", "Ga", "Ga", "Ga", "Ga", "O", "O", "O", "O", "O", "O", "Ga", "Ga", "Ga", "Ga", "O", "O", "O", "O", "O", "O", "Ga", "Ga", "Ga", "Ga", "O", "O", "O", "O", "O", "O", "Ga", "Ga", "Ga", "Ga", "O", "O", "O", "O", "O", "O", "Ga", "Ga", "Ga", "Ga", "O", "O", "O", "O", "O", "O", "Ga", "Ga", "Ga", "Ga", "O", "O", "O", "O", "O", "O", "Ga", "Ga", "Ga", "Ga", "O", "O", "O", "O", "O", "O", "Ga", "Ga", "Ga", "Ga", "O", "O", "O", "O", "O", "O", "O", "O", "O", "O", "Ga", "Ga", "Ga", "Ga", "O", "O", "Ga", "Ga", "O", "O", "O", "O", "O", "O", "Ga", "Ga", "O", "O", "O", "O", "Ga", "Ga", "Ga", "Ga", "O", "O", "Ga", "Ga", "O", "O", "O", "O", "O", "O", "Ga", "Ga", "Ag", "Ag", "Ag", "Ag", "Ag", "Ag", "Ag", "Ag", "Ag", "Ag", "Ag", "Ag", "Ag", "Ag", "Ag", "Ag", "Ag", "Ag", "Ag", "Ag", "Ag", "Ag", "Ag", "Ag", "Ag", "Ag", "Ag", "Ag", "Ag", "Ag", "Ag", "Ag", "Ag", "Ag", "Ag", "Ag", "Ag", "Ag", "Ag", "Ag"], "cartesian_positions_angstrom": [[1.437, 1.505, -16.401], [7.268, 10.433, -16.399], [1.446, 4.463, -16.39], [7.267, 7.46, -16.388], [4.336, 7.465, -16.376], [4.377, 4.448, -16.379], [4.323, 10.449, -16.379], [4.381, 1.493, -16.376], [5.798, 8.917, -14.498], [2.904, 3.014, -14.486], [2.914, 5.976, -14.444], [5.81, 5.926, -14.442], [2.905, 0.021, -14.376], [0.004, 0.02, -14.354], [2.852, 8.901, -14.318], [5.856, 3.034, -14.299], [4.453, 10.861, -12.336], [4.247, 1.048, -12.322], [5.775, 2.064, -12.195], [2.926, 9.834, -12.206], [5.91, 9.626, -12.169], [2.878, 5.862, -12.187], [5.807, 6.054, -12.186], [2.787, 2.266, -12.147], [2.962, 4.085, -11.798], [5.727, 7.823, -11.782], [4.288, 0.007, -10.765], [4.406, 11.886, -10.765], [7.481, 10.0, -10.783], [1.226, 1.897, -10.778], [2.891, 6.915, -10.676], [5.802, 4.989, -10.68], [7.195, 8.007, -10.575], [1.499, 3.901, -10.582], [4.256, 4.032, -10.479], [4.433, 7.88, -10.468], [4.326, 1.038, -9.207], [4.37, 10.861, -9.207], [2.768, 2.067, -9.134], [5.926, 9.833, -9.13], [5.956, 1.885, -9.171], [2.738, 10.016, -9.17], [2.832, 5.951, -9.092], [5.86, 5.951, -9.094], [2.999, 4.022, -8.984], [5.694, 7.88, -8.977], [4.299, 0.059, -7.639], [4.394, 11.843, -7.639], [7.342, 10.047, -7.637], [1.35, 1.855, -7.636], [2.877, 7.015, -7.593], [5.816, 4.886, -7.595], [7.12, 8.035, -7.578], [1.573, 3.866, -7.582], [4.221, 3.985, -7.529], [4.47, 7.916, -7.525], [4.342, 10.835, -6.097], [4.35, 1.067, -6.097], [2.978, 4.045, -6.044], [5.715, 7.856, -6.042], [2.721, 9.974, -6.094], [5.971, 1.928, -6.094], [5.928, 9.848, -6.075], [2.765, 2.053, -6.076], [2.837, 5.984, -6.071], [5.855, 5.916, -6.072], [5.802, 4.873, -4.557], [2.89, 7.029, -4.557], [7.328, 10.013, -4.557], [1.364, 1.888, -4.557], [4.192, 3.996, -4.557], [4.5, 7.906, -4.557], [1.58, 3.888, -4.557], [7.111, 8.013, -4.557], [4.309, 0.045, -4.557], [4.382, 11.857, -4.557], [4.339, 10.824, -3.038], [4.352, 1.078, -3.038], [2.982, 4.062, -3.038], [5.709, 7.839, -3.038], [2.729, 9.947, -3.038], [5.962, 1.955, -3.038], [5.926, 9.839, -3.038], [2.766, 2.062, -3.038], [2.847, 5.996, -3.038], [5.844, 5.906, -3.038], [5.802, 4.873, -1.519], [2.89, 7.029, -1.519], [7.328, 10.013, -1.519], [1.364, 1.888, -1.519], [4.192, 3.996, -1.519], [4.5, 7.906, -1.519], [1.58, 3.888, -1.519], [7.111, 8.013, -1.519], [4.309, 0.045, -1.519], [4.382, 11.857, -1.519], [4.339, 10.824, 0.0], [4.352, 1.078, 0.0], [2.982, 4.062, 0.0], [5.709, 7.839, 0.0], [2.729, 9.947, 0.0], [5.962, 1.955, 0.0], [5.926, 9.839, 0.0], [2.766, 2.062, 0.0], [2.847, 5.996, 0.0], [5.844, 5.906, 0.0], [5.802, 4.873, 1.519], [2.89, 7.029, 1.519], [7.328, 10.013, 1.519], [1.364, 1.888, 1.519], [4.192, 3.996, 1.519], [4.5, 7.906, 1.519], [1.58, 3.888, 1.519], [7.111, 8.013, 1.519], [4.309, 0.045, 1.519], [4.382, 11.857, 1.519], [4.339, 10.824, 3.038], [4.352, 1.078, 3.038], [2.982, 4.062, 3.038], [5.709, 7.839, 3.038], [2.729, 9.947, 3.038], [5.962, 1.955, 3.038], [5.926, 9.839, 3.038], [2.766, 2.062, 3.038], [2.847, 5.996, 3.038], [5.844, 5.906, 3.038], [5.802, 4.873, 4.557], [2.89, 7.029, 4.557], [7.328, 10.013, 4.557], [1.364, 1.888, 4.557], [4.192, 3.996, 4.557], [4.5, 7.906, 4.557], [1.58, 3.888, 4.557], [7.111, 8.013, 4.557], [4.309, 0.045, 4.557], [4.382, 11.857, 4.557], [4.342, 10.835, 6.098], [4.349, 1.067, 6.098], [2.977, 4.046, 6.043], [5.713, 7.857, 6.044], [2.72, 9.974, 6.094], [5.971, 1.928, 6.094], [5.927, 9.849, 6.076], [2.764, 2.054, 6.075], [2.836, 5.986, 6.072], [5.855, 5.918, 6.071], [4.47, 7.918, 7.529], [4.222, 3.987, 7.525], [7.119, 8.037, 7.582], [1.572, 3.868, 7.579], [5.815, 4.889, 7.594], [2.876, 7.016, 7.595], [1.349, 1.856, 7.638], [7.342, 10.048, 7.637], [4.298, 0.059, 7.64], [4.393, 11.844, 7.639], [5.692, 7.882, 8.984], [2.998, 4.022, 8.977], [5.86, 5.953, 9.093], [2.831, 5.952, 9.094], [5.953, 1.887, 9.17], [2.735, 10.019, 9.172], [5.924, 9.837, 9.133], [2.766, 2.07, 9.131], [4.366, 10.866, 9.208], [4.322, 1.042, 9.208], [4.436, 7.872, 10.478], [4.259, 4.024, 10.469], [7.193, 8.002, 10.583], [1.496, 3.896, 10.576], [5.801, 4.989, 10.676], [2.89, 6.914, 10.68], [7.468, 10.006, 10.78], [1.21, 1.904, 10.784], [4.286, 0.016, 10.766], [4.405, 11.897, 10.765], [5.729, 7.819, 11.798], [2.964, 4.081, 11.783], [2.782, 2.278, 12.171], [5.812, 6.042, 12.187], [2.882, 5.85, 12.186], [5.906, 9.637, 12.148], [2.919, 9.84, 12.196], [5.767, 2.068, 12.208], [4.239, 1.043, 12.336], [4.446, 10.856, 12.323], [5.847, 3.007, 14.319], [2.843, 8.877, 14.304], [5.808, -0.013, 14.356], [2.906, -0.014, 14.378], [5.79, 5.934, 14.446], [2.894, 5.984, 14.443], [2.901, 2.992, 14.501], [5.795, 8.896, 14.489], [4.374, 1.462, 16.383], [4.317, 10.418, 16.382], [4.365, 4.446, 16.379], [4.324, 7.462, 16.384], [1.434, 4.451, 16.391], [7.255, 7.447, 16.395], [1.43, 1.478, 16.404], [7.26, 10.407, 16.407], [5.799, 2.975, 18.409], [2.904, 2.969, 18.389], [2.894, 5.956, 18.401], [2.888, 8.921, 18.424], [5.811, -0.015, 18.428], [5.793, 5.958, 18.402], [5.788, 8.921, 18.403], [2.903, -0.017, 18.394], [1.45, 4.459, 20.4], [4.337, 4.465, 20.399], [4.343, 7.434, 20.414], [4.348, 10.403, 20.43], [1.459, 1.487, 20.411], [7.247, 7.434, 20.415], [7.236, 10.408, 20.429], [4.343, 1.479, 20.418], [2.898, 5.946, 22.425], [5.798, 5.946, 22.404], [5.793, 8.911, 22.427], [2.898, -0.002, 22.439], [2.898, 2.983, 22.435], [2.894, 8.909, 22.426], [5.811, -0.009, 22.419], [5.798, 2.981, 22.4]]}}, {"contact_face": "(110)", "contact_strains_percent": [0.0, -3.4], "area_angstrom2": 69.1, "formula": "Ag54Ga68O102", "electron_barrier_eV": 1.33, "hole_barrier_eV": 2.86, "interface_energy_J_per_m2": 1.96, "k_mesh": [6, 2, 1], "largest_force_eV_per_angstrom": 0.029, "relaxation_settled": true, "thickest_mixed_layer_angstrom": 0.0, "contact_atoms": 54, "contact_atoms_over_3.6_angstrom_from_the_semiconductors": 40, "structure_from_the_learned_potential": {"lattice_angstrom": [[5.808, 0.0, 0.0], [2.884, 11.902, 0.0], [-0.01, 3.959, 40.362]], "species": ["Ag", "Ag", "Ag", "Ag", "Ag", "Ag", "Ag", "Ag", "Ag", "Ag", "Ag", "Ag", "Ag", "Ag", "Ag", "Ag", "Ag", "Ag", "Ga", "O", "O", "O", "O", "O", "O", "Ga", "Ga", "Ga", "O", "Ga", "Ga", "O", "Ga", "Ga", "O", "O", "O", "O", "Ga", "O", "O", "O", "Ga", "O", "O", "O", "Ga", "Ga", "O", "O", "Ga", "O", "Ga", "Ga", "O", "Ga", "O", "O", "Ga", "Ga", "Ga", "Ga", "O", "O", "O", "O", "O", "O", "Ga", "Ga", "Ga", "Ga", "O", "O", "O", "O", "O", "O", "Ga", "Ga", "Ga", "Ga", "O", "O", "O", "O", "O", "O", "Ga", "Ga", "Ga", "Ga", "O", "O", "O", "O", "O", "O", "Ga", "Ga", "Ga", "Ga", "O", "O", "O", "O", "O", "O", "Ga", "Ga", "Ga", "Ga", "O", "O", "O", "O", "O", "O", "Ga", "Ga", "Ga", "Ga", "O", "O", "O", "O", "O", "O", "Ga", "Ga", "Ga", "Ga", "O", "O", "O", "O", "O", "O", "Ga", "Ga", "Ga", "Ga", "O", "O", "O", "O", "O", "O", "O", "O", "Ga", "O", "Ga", "O", "Ga", "Ga", "O", "O", "Ga", "Ga", "O", "O", "O", "Ga", "O", "O", "O", "Ga", "O", "O", "O", "O", "Ga", "Ga", "O", "Ga", "Ga", "O", "Ga", "Ga", "Ga", "O", "O", "O", "O", "O", "O", "Ga", "Ag", "Ag", "Ag", "Ag", "Ag", "Ag", "Ag", "Ag", "Ag", "Ag", "Ag", "Ag", "Ag", "Ag", "Ag", "Ag", "Ag", "Ag", "Ag", "Ag", "Ag", "Ag", "Ag", "Ag", "Ag", "Ag", "Ag", "Ag", "Ag", "Ag", "Ag", "Ag", "Ag", "Ag", "Ag", "Ag"], "cartesian_positions_angstrom": [[2.921, 2.878, -17.259], [5.814, 6.904, -17.192], [5.834, 2.898, -17.207], [5.823, 10.828, -17.18], [2.901, 10.814, -17.162], [2.93, 6.919, -17.138], [1.476, 4.873, -15.786], [4.362, 4.849, -15.77], [1.445, 0.916, -15.738], [4.404, 0.968, -15.706], [7.254, 8.864, -15.65], [4.375, 8.915, -15.588], [2.891, 2.936, -14.401], [5.812, 6.777, -14.378], [2.914, 6.858, -14.246], [2.852, 10.94, -14.213], [5.851, 11.066, -14.21], [5.857, 3.011, -14.204], [4.268, 0.966, -12.39], [5.821, 6.03, -12.232], [2.89, 5.888, -12.224], [5.818, 1.942, -12.236], [2.824, 2.22, -12.192], [5.915, 9.629, -12.136], [2.836, 9.78, -12.143], [4.39, 10.685, -12.098], [2.961, 4.086, -11.874], [5.753, 7.807, -11.812], [4.283, 0.006, -10.774], [1.242, 1.884, -10.776], [5.8, 4.975, -10.715], [4.419, 11.864, -10.705], [2.901, 6.916, -10.686], [7.416, 9.998, -10.697], [1.495, 3.884, -10.669], [7.185, 7.981, -10.566], [4.242, 4.029, -10.537], [4.447, 7.884, -10.499], [4.324, 1.051, -9.219], [2.758, 2.069, -9.181], [5.956, 1.897, -9.186], [5.93, 9.827, -9.148], [4.363, 10.844, -9.131], [2.74, 9.992, -9.138], [5.858, 5.922, -9.123], [2.838, 5.945, -9.111], [3.008, 4.021, -9.009], [5.706, 7.849, -8.987], [4.299, 0.065, -7.65], [4.4, 11.853, -7.608], [2.879, 7.012, -7.6], [1.576, 3.861, -7.613], [1.34, 1.866, -7.63], [5.814, 4.868, -7.606], [7.12, 8.025, -7.59], [7.338, 10.045, -7.607], [4.219, 3.967, -7.552], [4.475, 7.917, -7.546], [4.343, 10.824, -6.074], [4.347, 1.072, -6.096], [2.984, 4.049, -6.043], [5.712, 7.838, -6.04], [2.727, 9.956, -6.09], [5.962, 1.948, -6.099], [5.927, 9.839, -6.093], [2.763, 2.06, -6.092], [2.841, 5.985, -6.08], [5.857, 5.903, -6.088], [5.802, 4.873, -4.557], [2.89, 7.029, -4.557], [7.328, 10.013, -4.557], [1.364, 1.888, -4.557], [4.192, 3.996, -4.557], [4.5, 7.906, -4.557], [1.58, 3.888, -4.557], [7.111, 8.013, -4.557], [4.309, 0.045, -4.557], [4.382, 11.857, -4.557], [4.339, 10.824, -3.038], [4.352, 1.078, -3.038], [2.982, 4.062, -3.038], [5.709, 7.839, -3.038], [2.729, 9.947, -3.038], [5.962, 1.955, -3.038], [5.926, 9.839, -3.038], [2.766, 2.062, -3.038], [2.847, 5.996, -3.038], [5.844, 5.906, -3.038], [5.802, 4.873, -1.519], [2.89, 7.029, -1.519], [7.328, 10.013, -1.519], [1.364, 1.888, -1.519], [4.192, 3.996, -1.519], [4.5, 7.906, -1.519], [1.58, 3.888, -1.519], [7.111, 8.013, -1.519], [4.309, 0.045, -1.519], [4.382, 11.857, -1.519], [4.339, 10.824, 0.0], [4.352, 1.078, 0.0], [2.982, 4.062, 0.0], [5.709, 7.839, 0.0], [2.729, 9.947, 0.0], [5.962, 1.955, 0.0], [5.926, 9.839, 0.0], [2.766, 2.062, 0.0], [2.847, 5.996, 0.0], [5.844, 5.906, 0.0], [5.802, 4.873, 1.519], [2.89, 7.029, 1.519], [7.328, 10.013, 1.519], [1.364, 1.888, 1.519], [4.192, 3.996, 1.519], [4.5, 7.906, 1.519], [1.58, 3.888, 1.519], [7.111, 8.013, 1.519], [4.309, 0.045, 1.519], [4.382, 11.857, 1.519], [4.339, 10.824, 3.038], [4.352, 1.078, 3.038], [2.982, 4.062, 3.038], [5.709, 7.839, 3.038], [2.729, 9.947, 3.038], [5.962, 1.955, 3.038], [5.926, 9.839, 3.038], [2.766, 2.062, 3.038], [2.847, 5.996, 3.038], [5.844, 5.906, 3.038], [5.802, 4.873, 4.557], [2.89, 7.029, 4.557], [7.328, 10.013, 4.557], [1.364, 1.888, 4.557], [4.192, 3.996, 4.557], [4.5, 7.906, 4.557], [1.58, 3.888, 4.557], [7.111, 8.013, 4.557], [4.309, 0.045, 4.557], [4.382, 11.857, 4.557], [4.343, 10.824, 6.073], [4.347, 1.072, 6.096], [2.984, 4.05, 6.043], [5.712, 7.839, 6.04], [2.726, 9.957, 6.091], [5.961, 1.949, 6.097], [5.927, 9.84, 6.093], [2.763, 2.061, 6.094], [2.841, 5.986, 6.081], [5.857, 5.904, 6.087], [4.475, 7.917, 7.545], [4.22, 3.968, 7.553], [7.338, 10.046, 7.608], [7.121, 8.026, 7.592], [2.88, 7.012, 7.602], [1.576, 3.862, 7.613], [5.815, 4.87, 7.604], [1.34, 1.867, 7.628], [4.4, 11.854, 7.607], [4.299, 0.066, 7.652], [5.706, 7.851, 8.987], [3.008, 4.022, 9.01], [2.839, 5.946, 9.114], [5.859, 5.924, 9.121], [2.741, 9.994, 9.138], [4.364, 10.845, 9.13], [5.93, 9.828, 9.149], [5.956, 1.898, 9.184], [2.758, 2.07, 9.184], [4.324, 1.052, 9.221], [4.45, 7.883, 10.499], [4.242, 4.032, 10.538], [7.187, 7.984, 10.568], [1.495, 3.887, 10.67], [7.417, 10.0, 10.698], [2.902, 6.92, 10.688], [4.421, 11.865, 10.703], [5.8, 4.978, 10.713], [1.245, 1.886, 10.774], [4.285, 0.009, 10.775], [5.755, 7.81, 11.814], [2.962, 4.089, 11.875], [4.391, 10.688, 12.098], [2.839, 9.781, 12.141], [5.917, 9.631, 12.136], [2.827, 2.222, 12.19], [5.822, 1.941, 12.236], [2.893, 5.891, 12.226], [5.825, 6.032, 12.231], [4.269, 0.97, 12.39], [5.866, 3.016, 14.198], [5.859, 11.062, 14.207], [2.861, 10.935, 14.213], [2.923, 6.857, 14.25], [5.822, 6.777, 14.379], [2.901, 2.941, 14.397], [4.383, 8.911, 15.588], [7.263, 8.86, 15.651], [4.412, 0.969, 15.694], [1.453, 0.92, 15.727], [4.371, 4.851, 15.771], [1.484, 4.874, 15.786], [2.934, 6.915, 17.146], [2.907, 10.814, 17.155], [5.827, 10.827, 17.171], [5.838, 2.894, 17.203], [5.818, 6.902, 17.2], [2.926, 2.876, 17.253], [4.375, 4.899, 18.708], [1.473, 4.906, 18.708], [7.276, 8.864, 18.69], [4.389, 0.897, 18.681], [4.368, 8.871, 18.681], [1.473, 0.892, 18.695], [5.822, 6.882, 20.187], [2.921, 6.879, 20.165], [2.913, 10.842, 20.191], [5.828, 2.891, 20.171], [5.816, 10.844, 20.183], [2.927, 2.89, 20.181], [7.274, 8.874, 21.657], [4.364, 8.869, 21.66], [1.473, 0.925, 21.68], [1.463, 4.859, 21.656], [4.383, 0.916, 21.667], [4.379, 4.866, 21.668]]}, "structure_relaxed_in_r2scan": {"lattice_angstrom": [[5.808, 0.0, 0.0], [2.884, 11.902, 0.0], [-0.008, 3.958, 40.305]], "species": ["Ag", "Ag", "Ag", "Ag", "Ag", "Ag", "Ag", "Ag", "Ag", "Ag", "Ag", "Ag", "Ag", "Ag", "Ag", "Ag", "Ag", "Ag", "Ga", "O", "O", "O", "O", "O", "O", "Ga", "Ga", "Ga", "O", "Ga", "Ga", "O", "Ga", "Ga", "O", "O", "O", "O", "Ga", "O", "O", "O", "Ga", "O", "O", "O", "Ga", "Ga", "O", "O", "Ga", "O", "Ga", "Ga", "O", "Ga", "O", "O", "Ga", "Ga", "Ga", "Ga", "O", "O", "O", "O", "O", "O", "Ga", "Ga", "Ga", "Ga", "O", "O", "O", "O", "O", "O", "Ga", "Ga", "Ga", "Ga", "O", "O", "O", "O", "O", "O", "Ga", "Ga", "Ga", "Ga", "O", "O", "O", "O", "O", "O", "Ga", "Ga", "Ga", "Ga", "O", "O", "O", "O", "O", "O", "Ga", "Ga", "Ga", "Ga", "O", "O", "O", "O", "O", "O", "Ga", "Ga", "Ga", "Ga", "O", "O", "O", "O", "O", "O", "Ga", "Ga", "Ga", "Ga", "O", "O", "O", "O", "O", "O", "Ga", "Ga", "Ga", "Ga", "O", "O", "O", "O", "O", "O", "O", "O", "Ga", "O", "Ga", "O", "Ga", "Ga", "O", "O", "Ga", "Ga", "O", "O", "O", "Ga", "O", "O", "O", "Ga", "O", "O", "O", "O", "Ga", "Ga", "O", "Ga", "Ga", "O", "Ga", "Ga", "Ga", "O", "O", "O", "O", "O", "O", "Ga", "Ag", "Ag", "Ag", "Ag", "Ag", "Ag", "Ag", "Ag", "Ag", "Ag", "Ag", "Ag", "Ag", "Ag", "Ag", "Ag", "Ag", "Ag", "Ag", "Ag", "Ag", "Ag", "Ag", "Ag", "Ag", "Ag", "Ag", "Ag", "Ag", "Ag", "Ag", "Ag", "Ag", "Ag", "Ag", "Ag"], "cartesian_positions_angstrom": [[2.91, 2.916, -17.264], [5.808, 6.951, -17.179], [5.83, 2.944, -17.205], [5.819, 10.859, -17.189], [2.898, 10.837, -17.178], [2.921, 6.958, -17.128], [1.47, 4.906, -15.795], [4.353, 4.881, -15.771], [1.436, 0.945, -15.755], [4.405, 1.002, -15.736], [7.254, 8.891, -15.638], [4.368, 8.934, -15.594], [2.88, 2.95, -14.438], [5.807, 6.789, -14.396], [2.91, 6.858, -14.263], [2.843, 10.982, -14.232], [5.858, 11.105, -14.245], [5.848, 3.021, -14.238], [4.255, 0.969, -12.396], [5.821, 6.056, -12.216], [2.888, 5.881, -12.217], [5.794, 1.97, -12.243], [2.812, 2.23, -12.185], [5.926, 9.626, -12.097], [2.863, 9.772, -12.127], [4.406, 10.709, -12.147], [2.966, 4.084, -11.856], [5.748, 7.819, -11.781], [4.282, 0.007, -10.772], [1.225, 1.889, -10.802], [5.804, 4.989, -10.71], [4.409, 11.874, -10.716], [2.897, 6.909, -10.682], [7.43, 9.997, -10.72], [1.498, 3.889, -10.644], [7.184, 7.977, -10.528], [4.25, 4.034, -10.522], [4.441, 7.873, -10.469], [4.325, 1.045, -9.226], [2.766, 2.072, -9.15], [5.958, 1.891, -9.186], [5.924, 9.83, -9.113], [4.361, 10.854, -9.153], [2.734, 10.007, -9.133], [5.859, 5.924, -9.106], [2.834, 5.939, -9.099], [3.011, 4.016, -9.007], [5.707, 7.855, -8.98], [4.299, 0.066, -7.648], [4.395, 11.854, -7.614], [2.878, 7.005, -7.599], [1.578, 3.862, -7.594], [1.346, 1.865, -7.643], [5.817, 4.873, -7.601], [7.119, 8.023, -7.568], [7.334, 10.047, -7.617], [4.222, 3.975, -7.539], [4.475, 7.904, -7.531], [4.341, 10.831, -6.085], [4.349, 1.07, -6.102], [2.981, 4.044, -6.05], [5.716, 7.844, -6.045], [2.721, 9.97, -6.087], [5.97, 1.934, -6.095], [5.927, 9.845, -6.075], [2.764, 2.056, -6.075], [2.839, 5.982, -6.071], [5.856, 5.906, -6.077], [5.802, 4.873, -4.557], [2.89, 7.029, -4.557], [7.328, 10.013, -4.557], [1.364, 1.888, -4.557], [4.192, 3.996, -4.557], [4.5, 7.906, -4.557], [1.58, 3.888, -4.557], [7.111, 8.013, -4.557], [4.309, 0.045, -4.557], [4.382, 11.857, -4.557], [4.339, 10.824, -3.038], [4.352, 1.078, -3.038], [2.982, 4.062, -3.038], [5.709, 7.839, -3.038], [2.729, 9.947, -3.038], [5.962, 1.955, -3.038], [5.926, 9.839, -3.038], [2.766, 2.062, -3.038], [2.847, 5.996, -3.038], [5.844, 5.906, -3.038], [5.802, 4.873, -1.519], [2.89, 7.029, -1.519], [7.328, 10.013, -1.519], [1.364, 1.888, -1.519], [4.192, 3.996, -1.519], [4.5, 7.906, -1.519], [1.58, 3.888, -1.519], [7.111, 8.013, -1.519], [4.309, 0.045, -1.519], [4.382, 11.857, -1.519], [4.339, 10.824, 0.0], [4.352, 1.078, 0.0], [2.982, 4.062, 0.0], [5.709, 7.839, 0.0], [2.729, 9.947, 0.0], [5.962, 1.955, 0.0], [5.926, 9.839, 0.0], [2.766, 2.062, 0.0], [2.847, 5.996, 0.0], [5.844, 5.906, 0.0], [5.802, 4.873, 1.519], [2.89, 7.029, 1.519], [7.328, 10.013, 1.519], [1.364, 1.888, 1.519], [4.192, 3.996, 1.519], [4.5, 7.906, 1.519], [1.58, 3.888, 1.519], [7.111, 8.013, 1.519], [4.309, 0.045, 1.519], [4.382, 11.857, 1.519], [4.339, 10.824, 3.038], [4.352, 1.078, 3.038], [2.982, 4.062, 3.038], [5.709, 7.839, 3.038], [2.729, 9.947, 3.038], [5.962, 1.955, 3.038], [5.926, 9.839, 3.038], [2.766, 2.062, 3.038], [2.847, 5.996, 3.038], [5.844, 5.906, 3.038], [5.802, 4.873, 4.557], [2.89, 7.029, 4.557], [7.328, 10.013, 4.557], [1.364, 1.888, 4.557], [4.192, 3.996, 4.557], [4.5, 7.906, 4.557], [1.58, 3.888, 4.557], [7.111, 8.013, 4.557], [4.309, 0.045, 4.557], [4.382, 11.857, 4.557], [4.342, 10.83, 6.085], [4.35, 1.068, 6.103], [2.981, 4.042, 6.049], [5.716, 7.844, 6.045], [2.722, 9.969, 6.087], [5.971, 1.932, 6.096], [5.927, 9.844, 6.075], [2.765, 2.054, 6.074], [2.839, 5.98, 6.071], [5.856, 5.906, 6.077], [4.476, 7.902, 7.533], [4.223, 3.973, 7.537], [7.335, 10.044, 7.618], [7.121, 8.02, 7.568], [2.88, 7.002, 7.6], [1.579, 3.861, 7.593], [5.818, 4.872, 7.6], [1.348, 1.863, 7.644], [4.396, 11.852, 7.614], [4.301, 0.062, 7.648], [5.709, 7.853, 8.982], [3.013, 4.012, 9.004], [2.836, 5.934, 9.099], [5.862, 5.922, 9.106], [2.736, 10.004, 9.134], [4.362, 10.852, 9.154], [5.925, 9.828, 9.116], [5.961, 1.884, 9.187], [2.768, 2.067, 9.147], [4.326, 1.04, 9.227], [4.446, 7.866, 10.473], [4.253, 4.03, 10.516], [7.187, 7.969, 10.529], [1.497, 3.884, 10.642], [7.432, 9.991, 10.721], [2.901, 6.904, 10.684], [4.409, 11.87, 10.72], [5.805, 4.985, 10.709], [1.222, 1.885, 10.806], [4.283, 0.001, 10.772], [5.754, 7.811, 11.786], [2.968, 4.079, 11.847], [4.411, 10.695, 12.144], [2.865, 9.766, 12.13], [5.932, 9.618, 12.101], [2.814, 2.229, 12.18], [5.788, 1.971, 12.242], [2.892, 5.872, 12.218], [5.825, 6.047, 12.218], [4.254, 0.96, 12.399], [5.855, 3.022, 14.239], [5.858, 11.112, 14.246], [2.844, 10.988, 14.23], [2.915, 6.835, 14.273], [5.811, 6.765, 14.404], [2.89, 2.95, 14.434], [4.374, 8.929, 15.596], [7.256, 8.878, 15.632], [4.409, 1.008, 15.734], [1.435, 0.954, 15.753], [4.36, 4.863, 15.793], [1.476, 4.887, 15.813], [2.929, 6.95, 17.142], [2.898, 10.835, 17.166], [5.816, 10.854, 17.178], [5.832, 2.939, 17.222], [5.811, 6.932, 17.194], [2.918, 2.914, 17.268], [4.365, 4.949, 18.711], [1.467, 4.952, 18.714], [7.267, 8.902, 18.663], [4.384, 0.928, 18.668], [4.36, 8.905, 18.67], [1.47, 0.924, 18.668], [5.82, 6.932, 20.164], [2.914, 6.931, 20.135], [2.909, 10.885, 20.169], [5.822, 2.929, 20.148], [5.81, 10.885, 20.161], [2.918, 2.926, 20.157], [7.267, 8.927, 21.611], [4.363, 8.916, 21.624], [1.466, 0.958, 21.643], [1.459, 4.899, 21.629], [4.373, 0.954, 21.638], [4.375, 4.904, 21.63]]}}], "notes_on_the_results": {"notes": ["the valence edge is the highest level on the k-mesh, without spin–orbit coupling, so the gap and the hole barrier may be a little over this method's converged values"]}, "run_times": ["structure search with the learned potential PET-MAD, 2 runs (224 to 226 atoms): 891 to 979 s each on 16 vCPUs (AMD EPYC).", "r²SCAN relaxation, 2 runs (224 to 226 atoms): 472 to 489 s each on 16 vCPUs (AMD EPYC).", "r²SCAN single point (226 atoms): 266 s on 60 vCPUs (AMD EPYC).", "r²SCAN single point (224 atoms): 512 s on 16 vCPUs (Intel Xeon)."]}